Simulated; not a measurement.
{"formula": "Bi2MnTe4", "space_group": "R-3m", "property": "pair of antisites", "of": {"defect": "Bi and Mn on each other's sites", "charge": 0}, "method": {"name": "r²SCAN+rVV10 supercell, relaxed in a fixed cell", "program": "dft", "known_error": "It wasn't checked against measurement; in our tests larger cells changed it by up to 0.52 eV, and may change it by more where the two atoms aren't neighbours or leave their sites."}, "notes": ["Two nearby atoms of unlike elements, from among Bi, Mn and Te, were exchanged in an antiferromagnetic supercell of 98 atoms that repeats every 11.4 Å, and all atoms were relaxed in the fixed cell.", "Only the neutral defect was calculated, though in a crystal with a gap a charged one may cost less.", "An element's sites are numbered in the order in which the structure lists them.", "The values leave out spin–orbit coupling.", "The remaining notes are on the crystal's structure and ground state.", "Without spin–orbit coupling, the gap in r²SCAN+rVV10 of a compound of Pb, Bi or Po can be far wider than the real one, as it is in PbTe and Bi₂Te₃.", "With spin–orbit coupling a gap in r²SCAN+rVV10 is usually too narrow, so it needn't be nearer the real one than the gap without.", "r²SCAN+rVV10 can choose the wrong magnetic order, or give one to a crystal that really has none."], "values": {"energy_to_exchange_two_nearby_atoms_eV": 0.37}, "structure": {"cell": {"a": 4.314, "c": 41.632}, "sites": [["Bi", "6c", 0, 0, 0.4218], ["Mn", "3a", 0, 0, 0], ["Te", "6c", 0, 0, 0.1301], ["Te", "6c", 0, 0, 0.2962]], "relaxed_in": "r²SCAN+rVV10", "starting_structure": "a measured one from the Crystallography Open Database"}, "ground_state": {"method": "r²SCAN+rVV10", "program": "dft", "energy_above_hull_meV_per_atom": 12, "magnetic_order": "antiferromagnetic"}, "notes_on_the_results": {"notes": ["The cheapest pair that stays exchanged is Bi–Mn (4.45 Å), whose exchange takes 0.37 eV.", "The mean distance to the atoms that were nearest to each site goes from 3.16 to 2.99 Å with Mn on Bi's site (6 Te, which end at 2.86 to 3.15 Å) and from 2.93 to 3.08 Å with Bi on Mn's site (6 Te).", "The exchanged atoms' moments: Mn +4.5 μB, against −4.5 on its own site. Each is counted in a sphere whose size follows the atom's shortest bond, so part of a change can come from that. It has a net moment of 10.00 μB. The crystal's gap in r²SCAN+rVV10 is 0.91 eV, and the swap leaves no level deep in it, and no free electrons or holes.", "A learned potential (PET-OMat) gave DFT its first guesses, and found no other low minimum by pushing the atoms around this pair, leaving aside any in which it goes back. Also relaxed: Bi–Te1 (3.03 Å), 0.98 eV higher; Mn–Te2 (5.22 Å), 5.17 eV higher. Mn–Te2 (2.93 Å) doesn't count, since on relaxing one of the two atoms goes back to its own site. Further pairs were relaxed only with that potential, which puts Bi–Te2 (3.28 Å) and Mn–Te1 (5.42 Å) higher, though it can misrank them."]}, "run_times": {"this_property": ["The learned potential PET-OMat, relaxations of a supercell with an antisite pair, 2 runs (98 atoms): 40 s (5 defect positions) and 85 s (1 defect position) on 16 vCPUs.", "r²SCAN+rVV10 relaxation in a fixed cell, 8 runs (98 atoms, 4 k-points, spin-polarised): from 3.2 min (4 steps) to 21 min (27 steps) on 16 vCPUs (AMD EPYC), summing to 53 min.", "r²SCAN+rVV10 single point, 6 runs (spin-polarised): from 12 s (14 atoms, 112 k-points) to 7.8 min (98 atoms, 16 k-points) on 16 vCPUs (AMD EPYC), summing to 21 min.", "r²SCAN+rVV10 single point (14 atoms, 28 k-points, spin-polarised): 14 s on 4 vCPUs (AMD EPYC).", "Together these used 20 vCPU-hours.", "Its runs, timed or not, include those on the perfect crystal."]}}